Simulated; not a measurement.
{"formula": "BaLaSb2S6", "space_group": "P2_1/c", "property": "Mössbauer parameters", "of": {"nucleus": "121Sb"}, "method": {"name": "r²SCAN+rVV10", "program": "dft", "known_error": "In our tests its isomer shifts missed 16 measured ones by 0.5 mm/s on average, and its quadrupole couplings missed 83 measured ones of various elements, three of them Sb's, by 10% in the median."}, "notes": ["The parameters are for atoms at rest. Velocities are for the γ ray of 37.13 keV. The coupling is eQVzz, for the ground level's tabulated quadrupole moment Q of −543 mb (Stone, IAEA, INDC(NDS)-0833, 2021). A site's number counts its element's sites in the structure's order.", "The isomer shift is against InSb, from the density at the nucleus by a straight line that is fitted to the measured shifts of 16 sites. In our tests that line put InSb itself at +0.47 mm/s, and not at zero. How well it ranks similar crystals hasn't been tested.", "Spin–orbit coupling is left out, which can move the gradients at and beside Sb. In our tests it moved some heavy elements' by next to nothing, and Bi's in Bi₂Se₃ by over half.", "The remaining notes are on the crystal's structure and ground state.", "The gap in r²SCAN+rVV10 is typically 20 to 30% too narrow, by our tests."], "structure": {"cell": {"a": 4.294, "b": 14.904, "c": 16.007, "beta": 92.5}, "sites": [["Ba", "4e", 0.2621, 0.2045, 0.1731], ["La", "4e", 0.3053, 0.1236, 0.904], ["Sb", "4e", 0.2831, 0.53, 0.8084], ["Sb", "4e", 0.3088, 0.6382, 0.0292], ["S", "4e", 0.153, 0.0121, 0.0527], ["S", "4e", 0.2144, 0.6692, 0.7246], ["S", "4e", 0.2305, 0.7067, 0.4792], ["S", "4e", 0.2615, 0.1808, 0.3721], ["S", "4e", 0.315, 0.099, 0.5883], ["S", "4e", 0.336, 0.5313, 0.2881]], "relaxed_in": "r²SCAN+rVV10", "starting_structure": "a guess, made by putting other elements into another crystal's structure, and relaxing or resizing it with learned potentials"}, "values": {"sites": {"Sb1": {"isomer_shift_mm_per_s": -5.51, "quadrupole_coupling_mm_per_s": 8.72, "Vzz_1e21_V_per_m2": -19.9, "asymmetry": 0.38, "Vzz_axis": "at 46° to its shortest bond (to S)"}, "Sb2": {"isomer_shift_mm_per_s": -5.37, "quadrupole_coupling_mm_per_s": 9.27, "Vzz_1e21_V_per_m2": -21.2, "asymmetry": 0.54, "Vzz_axis": "at 45° to its shortest bond (to S)"}}, "mean_isomer_shift_mm_per_s": -5.44}, "ground_state": {"method": "r²SCAN+rVV10", "program": "dft", "energy_above_hull_meV_per_atom": 0, "magnetic_order": "none"}, "notes_on_the_results": {"notes": ["By Löwdin's projections, Sb1's valence shell holds 1.82 s and 2.40 p electrons, of which the p orbital along the axis of Vzz holds 0.92 electrons, and the two across it 0.74 each on average; Sb2's valence shell holds 1.83 s and 2.40 p electrons, of which the p orbital along the axis of Vzz holds 0.93 electrons, and the two across it 0.74 each on average. These counts move charge from anions to cations, so they compare only between sites with like neighbours, and to about 0.03 electron. In our tests an imbalance of under 0.2 electron followed the gradient poorly. In a few test crystals an s electron was worth about −19 mm/s of shift, and a p electron +1."]}, "run_times": {"this_property": ["r²SCAN+rVV10 single point with electric field gradients (40 atoms, 40 k-points): 43 s on 16 vCPUs (AMD EPYC).", "r²SCAN+rVV10 single point (40 atoms, 40 k-points): 55 s on 16 vCPUs (AMD EPYC).", "Together these used 26 vCPU-minutes."]}}